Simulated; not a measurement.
{"formula": "Ti2MnIr2PdAl2", "space_group": "P-4m2", "property": "relaxed structure and formation energy", "method": {"name": "r²SCAN", "program": "dft", "known_error": "On alloys and other crystals with few anions or none in our tests, it missed measured formation enthalpies by 0.05 eV per atom and volumes by 1.5% on average. Its competing phases and elements may have used any of our builds. Put on one zero, their energies agreed within 0.13 meV per atom in nine of ten, but about one magnetic run in fifty ended in another state."}, "notes": ["A learned potential took the relaxation's first steps, and DFT finished it. No distortion of lower symmetry was looked for, except any that an order of spins or orbitals brings, so the crystal may be unstable against one.", "The values with spin–orbit coupling rest on a further run, with no atom moved. All the others leave it out.", "The hull is built from a list of measured and predicted phases of these elements, in the same method. Most of those were relaxed by a learned potential and then loosely by DFT, which in a few left the potential's cell as it was.", "In our tests the cohesive energies of 22 transition metals missed by 0.4 eV per atom on average, and a compound carries its elements' errors in proportion.", "The states at the Fermi level are averaged over about 0.1 eV.", "A label such as Ir1 counts that element's sites, in the structure's order.", "Our list of phases has no other structure of this formula, so none was compared."], "values": {"formation_energy_eV_per_atom": -0.868, "energy_above_hull_meV_per_atom": 0, "cohesive_energy_eV_per_atom": 5.63, "band_gap_eV": 0.0, "states_at_fermi_level_per_eV_per_atom": 0.3, "unenhanced_sommerfeld_coefficient_mJ_per_K2_per_mol_of_atoms": 0.72, "density_g_per_cm3": 10.4, "volume_Å3_per_atom": 13.88, "magnetic_order": "none", "formation_energy_with_spin_orbit_eV_per_atom": -0.86, "band_gap_with_spin_orbit_eV": 0.0, "states_at_fermi_level_with_spin_orbit_per_eV_per_atom": 0.31, "dimensions_of_bonding": 3, "is_polar": false, "nearest_neighbours_Å": {"Ti–Ir": 2.57, "Ti–Mn": 2.57, "Ir–Al": 2.6, "Mn–Al": 2.6, "Pd–Al": 2.64}, "neighbours": {"Ti": "2 Mn at 2.57 Å, 4 Ir (2 at 2.57 and 2 at 2.68 Å), 2 Pd at 2.68 Å and 5 Al (1 at 2.96 and 4 at 3.00 Å)", "Mn": "4 Ti at 2.57 Å, 4 Al at 2.60 Å and 6 Ir (4 at 3.00 and 2 at 3.08 Å)", "Ir1": "4 Ti at 2.57 Å, 4 Al at 2.60 Å, 4 Mn at 3.00 Å and 2 Pd at 3.08 Å", "Ir2": "4 Al at 2.64 Å, 4 Ti at 2.68 Å, 4 Pd at 3.00 Å and 2 Mn at 3.08 Å", "Pd": "4 Al at 2.64 Å, 4 Ti at 2.68 Å and 6 Ir (4 at 3.00 and 2 at 3.08 Å)", "Al": "2 Mn at 2.60 Å, 4 Ir (2 at 2.60 and 2 at 2.64 Å), 2 Pd at 2.64 Å and 5 Ti (1 at 2.96 and 4 at 3.00 Å)"}, "lowest_mixture_of_other_formulas": [{"formula": "Ti13Ir8Al9", "space_group": "R3m", "share_of_atoms": 0.341, "formation_energy_eV_per_atom": -0.921, "structure_is_by_analogy": true}, {"formula": "Ir2TiAl", "space_group": "I4/mmm", "share_of_atoms": 0.227, "formation_energy_eV_per_atom": -1.078, "structure_is_from": "OQMD"}, {"formula": "TiMnIrAl", "space_group": "I-4m2", "share_of_atoms": 0.182, "formation_energy_eV_per_atom": -0.745, "structure_is_from": "OQMD"}, {"formula": "MnPd", "space_group": "P4/mmm", "share_of_atoms": 0.159, "formation_energy_eV_per_atom": -0.544, "structure_is_from": "the Materials Project"}, {"formula": "PdAl", "space_group": "P2_13", "share_of_atoms": 0.091, "formation_energy_eV_per_atom": -0.926, "structure_is_from": "the Materials Project"}], "energy_above_that_mixture_meV_per_atom": -3}, "structure": {"cell": {"a": 4.242, "c": 6.168}, "sites": [["Ti", "2g", 0, 0.5, 0.2348], ["Mn", "1a", 0, 0, 0], ["Ir", "1b", 0.5, 0.5, 0], ["Ir", "1d", 0, 0, 0.5], ["Pd", "1c", 0.5, 0.5, 0.5], ["Al", "2g", 0, 0.5, 0.7556]], "relaxed_in": "r²SCAN", "before_relaxation": {"source": "a calculated one from the Open Quantum Materials Database", "space_group": "P-4m2", "cell": {"a": 4.258, "c": 6.214}, "sites": [["Ti", "2g", 0, 0.5, 0.2334], ["Mn", "1a", 0, 0, 0], ["Ir", "1b", 0.5, 0.5, 0], ["Ir", "1d", 0, 0, 0.5], ["Pd", "1c", 0.5, 0.5, 0.5], ["Al", "2g", 0, 0.5, 0.754]]}}, "notes_on_the_results": {"notes": ["The formation energy is relative to ω-Ti (lower in r²SCAN than its usual form), antiferromagnetic δ-Mn (lower in r²SCAN than its usual form), fcc Ir, fcc Pd (ferromagnetic in r²SCAN, unlike the real metal; the moments lower that metal by about 10 meV per Pd atom) and fcc Al.", "This is the lowest state found from six collinear starts. With the two compared states relaxed and with the full k-points, this state lies 258 meV per Mn below parallel spins."]}, "run_times": {"relaxation_and_ground_state": ["The learned potential PET-OMat, first guess at the structure, which DFT may not use (8 atoms): 8 s on 4 vCPUs (AMD EPYC).", "r²SCAN single point, 15 runs: from 9 s (8 atoms, 294 k-points, light settings) to 38 s (8 atoms, 768 k-points, spin-polarised) on 4 vCPUs (AMD EPYC), summing to 5.3 min.", "r²SCAN single point, 6 runs (16 atoms, spin-polarised, light settings): from 12 s (150 k-points) to 18 s (144 k-points) on 16 vCPUs (AMD EPYC), summing to 88 s.", "r²SCAN relaxation (8 atoms, 384 k-points, 5 steps): 24 s on 4 vCPUs (AMD EPYC).", "r²SCAN relaxation, 2 runs (8 atoms): 11 s (768 k-points, 5 steps) and 23 s (294 k-points, spin-polarised, 10 steps) on 16 vCPUs (AMD EPYC).", "r²SCAN single point (8 atoms, 256 k-points, spin-polarised, light settings): 48 s on 4 vCPUs (AMD EPYC).", "r²SCAN single point with band energies (8 atoms, 392 k-points, bands at 193 k-points): 19 s on 4 vCPUs (AMD EPYC).", "r²SCAN single point with density of states (8 atoms, 245 k-points, 1,960-point k-mesh for the density of states): 18 s on 4 vCPUs (AMD EPYC).", "r²SCAN+SOC single point with density of states (8 atoms, 245 k-points, 1,960-point k-mesh for the density of states): 28 s on 16 vCPUs (AMD EPYC).", "Together these used 69 vCPU-minutes."]}}